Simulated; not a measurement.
{"formula": "LiMnHfS4", "space_group": "Imma", "property": "refractive index and optical absorption", "method": {"name": "r²SCAN by independent particles, moved to HSE06's gap, without excitons, local fields, phonons or spin–orbit coupling", "program": "dft", "known_error": "We have no test on magnets, and in our tests on 54 other crystals with direct gaps over 1.2 eV, it missed the refractive index measured below the gap by 3% on average."}, "notes": ["HSE06 can hold up moments and open a false gap in a compound that is really a metal, as many with one d electron or a mixed valence are.", "The onsets share the error of HSE06's gap. In our tests on 44 magnetic insulators of 3d metals, HSE06 missed the measured gap, mostly an edge of absorption, by 0.7 eV on average, and was usually too wide.", "Coordinates of k are in the reciprocal axes of the conventional cell.", "The remaining notes are on the crystal's structure and ground state.", "r²SCAN can choose the wrong magnetic order, or give one to a crystal that really has none."], "caution": "Some of these results are doubtful; see the notes after them.", "values": {"refractive_index_at_long_wavelengths": 2.99, "electronic_permittivity": 8.97, "refractive_index_at_589_nm": 2.38, "refractive_index_at_589_nm_by_polarisation": {"along a": 2.57, "along b": 2.54, "along c": 1.99}, "birefringence_at_long_wavelengths": 0.173, "birefringence_at_589_nm": 0.585, "abbe_number": null, "onset_of_direct_absorption_at_1_per_μm_eV": 1.24, "onset_above_band_gap_eV": 0.15, "onset_of_direct_absorption_at_10_per_μm_eV": 1.3, "direct_absorption_at_589_nm_per_μm": 11, "efficiency_of_an_ideal_solar_cell_0.5_μm_thick_by_direct_absorption_percent": 27.6}, "structure": {"cell": {"a": 7.116, "b": 7.296, "c": 10.816}, "sites": [["Li", "4e", 0, 0.25, 0.6391], ["Mn", "4c", 0.25, 0.25, 0.25], ["Hf", "4a", 0, 0, 0], ["S", "8h", 0, 0.0307, 0.2394], ["S", "8i", 0.2435, 0.25, 0.0007]], "relaxed_in": "r²SCAN", "starting_structure": "a calculated one from the Alexandria database"}, "ground_state": {"method": "r²SCAN", "program": "dft", "energy_above_hull_meV_per_atom": 26, "magnetic_order": "antiferromagnetic"}, "notes_on_the_results": {"notes": ["Every transition is moved up by 0.73 eV, which makes the least direct gap 1.24 eV, as in HSE06. The band gap in HSE06 is 1.09 eV, and without phonons nothing is absorbed between the two.", "The transition across r²SCAN's least direct gap, at the zone-boundary point k = (0.5, 0, 0.5), is forbidden or nearly so: its Kane energy 2|p|²/m is under 0.01 eV. The first transition at that point whose mean Kane energy is 1 eV or more lies 2.11 eV higher. But absorption is strong just above that gap, so the transition across the least direct gap doesn't describe the edge.", "The polarisations' onsets lie close together: their spread, from where one reaches 1 per μm to where all do, is 0.01 eV.", "Up to 8 eV, the mean ε₂, smoothed by 0.1 eV, has peaks of 8.4 at 1.5 eV, 6.5 at 3.3 eV, 6.6 at 5.1 eV and 7.5 at 7.2 eV.", "Light of 589 nm lies above the direct gap, so the index there is the real part of a complex one, which we haven't tested and which can change fast with the wavelength. The mean index rises by 0.5792 from 656 to 486 nm, for an Abbe number of 2.4, which doesn't count, since the crystal absorbs at or near those wavelengths.", "Sunlight (AM1.5G) offers 44.4 mA/cm² above the band gap of 1.09 eV, of which a film 500 nm thick on a mirror, with no reflection at its front, absorbs 37.9 by direct transitions. With only the radiative loss of a perfect absorber with that gap, a film's efficiency would be 27.6%. That is as uncertain as the absorption near the edge.", "The shift exceeds the gap that it corrects, so the strength of the absorption near the edge is uncertain. Where that absorption is strong, the index is uncertain too, even at long wavelengths. In a magnet one shift for all transitions is crude, and those within an ion's own shell, which colour many such crystals, are missing.", "The remaining notes are on the crystal's structure and ground state.", "Without a U, the gap in r²SCAN of a compound with moments on an open d shell can be several times too narrow."]}, "run_times": {"this_property": ["HSE06 single point with band energies (14 atoms, 3×3×3 k-mesh, bands at 6 k-points, spin-polarised): 39 s on 16 vCPUs (Intel Xeon).", "r²SCAN single point with independent-particle optics (14 atoms, 144 k-points, 36-point k-mesh for the optics, 143 bands, k·p interpolation between the k-points, spin-polarised): 44 s on 16 vCPUs (Intel Xeon).", "r²SCAN single point with independent-particle optics (14 atoms, 144 k-points, 1 k-point for the optics, 40 empty bands, spin-polarised): 30 s on 16 vCPUs (Intel Xeon).", "Together these used 30 vCPU-minutes."]}}